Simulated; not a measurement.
{"formula": "Zr6Ir7Ga16", "space_group": "Fm-3m", "property": "optical response and colour of a metal", "method": {"name": "r²SCAN", "program": "dft", "known_error": "In our tests on 21 metals, its reflectance near 633 nm missed the measured one by 4 percentage points in the median, but by 19 to 28 in copper, TiN and AuAl₂, and in an earlier test by 38 in VN."}, "notes": ["The spectrum is that of independent particles, without local fields or spin–orbit coupling. The free electrons' damping isn't calculated, but taken as 0.1 eV. The transitions between bands are smeared by 0.1 eV, and their lifetimes, which would smooth peaks and dips, are left out.", "A reflectance is a flat surface's at normal incidence, and the colour is that of its mirror reflection in daylight. They and ε are means over polarisations. The film is free-standing and has that mean ε, and the sunlight is AM1.5G. The sphere is far smaller than the wavelength, and a value for a range is a mean over photon energy. The dip is the lowest clear local minimum from 390 to 750 nm, and its place is only rough.", "The lowest plasmon is taken as the first energy at which ε₁ rises through zero with an ε₂ under 2, or under 5 if that zero is sharp. The strongest peak of energy loss can lie far higher. Over 8 eV ε₁ often grazes zero, so the plasmon can be many eV wide, and another zero could have counted. Its energy hasn't been tested against measurement."], "structure": {"cell": {"a": 12.337}, "sites": [["Zr", "24e", 0.3048, 0, 0], ["Ir", "4a", 0, 0, 0], ["Ir", "24d", 0, 0.25, 0.25], ["Ga", "32f", 0.1227, 0.1227, 0.1227], ["Ga", "32f", 0.3451, 0.3451, 0.3451]], "relaxed_in": "r²SCAN", "starting_structure": "a calculated one from the Materials Project"}, "values": {"unscreened_plasma_energy_of_free_electrons_eV": 2.39, "lowest_plasmon_eV": 18.37, "interband_onset_eV": null, "reflectance_percent": {"450 nm": 54, "550 nm": 54, "633 nm": 50, "650 nm": 49}, "permittivity_at_633_nm": {"ε1": 11, "ε2": 21}, "dip_in_reflectance": {"wavelength_nm": 700, "reflectance_percent": 46}, "interband_ε2": {"0.5 eV": 58, "0.75 eV": 32, "1 eV": 26, "1.25 eV": 20, "1.5 eV": 20, "2 eV": 22, "3 eV": 13, "5 eV": 12}, "colour_CIELAB": {"L*": 78, "a*": -3, "b*": -1, "C*": 3}, "sunlight_absorbed_by_an_opaque_piece_percent": 47, "daylight_through_a_10_nm_film_percent": 19, "absorption_of_a_small_sphere_in_water_um2_per_um3": {"400 to 700 nm": 13, "700 to 1350 nm": 5.8}, "mean_interband_ε2_from_800_to_2500_nm": 28}, "ground_state": {"method": "r²SCAN", "program": "dft", "energy_above_hull_meV_per_atom": 54, "magnetic_order": "none"}, "notes_on_the_results": {"notes": ["The DFT code found the electrons' ground state again for the spectrum, with its own PAW datasets, at the structure that an earlier build had relaxed. The spectrum's ε₁ includes, at each photon energy, the part from the empty bands above those that are summed, and from the atoms' cores where their datasets allow that.", "The mean ε₁ first rises through zero at 0.99 eV, but with an ε₂ of 26 that is too damped to count as a plasmon. The lowest zero that is sharp, or has little loss, is the plasmon at 18.37 eV.", "Up to 8 eV, the mean ε₂ of the transitions between bands has local peaks of 25 at 2.2 eV and 13 at 4.8 eV. It is already over 1 at 0.3 eV, the lowest energy that is looked at, so no onset is given. A clear window, in which it stays under 1 just above the plasmon, is looked for only where the plasmon lies under 5 eV.", "Between 0.5 and 5 eV, a small sphere of it in water absorbs with its most prominent peak at 3.88 eV, where its cross-section for each volume is 33 μm² per μm³ and ε is 2.2 + 9.2i. The sphere's plasmon needs ε₁ near −3.5 and a small ε₂."]}, "run_times": {"this_property": ["r²SCAN single point with independent-particle optics (29 atoms, 5×5×5 k-mesh, 206 empty bands, k·p interpolation between the k-points): 36 s on 16 vCPUs (Intel Xeon)."]}}